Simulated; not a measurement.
{"formula": "La7Sn3N2", "space_group": "Cmmm", "property": "plasma frequency and Fermi velocity", "method": {"name": "r²SCAN", "program": "The DFT code and BoltzTraP2 26.3.1", "known_error": "In our tests on 28 metals, its plasma frequencies missed the measured ones by 13% in the median and were mostly too high, most of all in the magnets Fe and FeSn, at 1.7 and 2.6 times the measured."}, "notes": ["BoltzTraP2 interpolated the bands from 307 irreducible k-points. The sums over the Fermi surface are at 300 K, without spin–orbit coupling. The plasma frequency is Drude's, unscreened. All electrons are taken to have one mean free path λ, which isn't calculated. Correlations that make electrons heavier are left out."], "structure": {"cell": {"a": 5.158, "b": 25.805, "c": 4.977}, "sites": [["La", "2a", 0, 0, 0], ["La", "4i", 0, 0.201, 0], ["La", "4i", 0, 0.3988, 0], ["La", "4j", 0, 0.0958, 0.5], ["Sn", "2c", 0.5, 0, 0.5], ["Sn", "4j", 0, 0.31, 0.5], ["N", "4i", 0, 0.1034, 0]], "relaxed_in": "r²SCAN", "starting_structure": "a calculated one from the Alexandria database"}, "values": {"plasma_frequency_eV": 2.66, "rms_fermi_velocity_1e5_m_per_s": 3.66, "resistivity_times_mean_free_path_1e-16_ohm_m2": 26.3, "lowest_plasma_frequency_eV": 2.2, "highest_plasma_frequency_eV": 2.93, "resistivity_times_mean_free_path_along_best_axis_1e-16_ohm_m2": 22.4, "resistivity_times_mean_free_path_along_worst_axis_1e-16_ohm_m2": 37.4}, "ground_state": {"method": "r²SCAN", "program": "dft", "energy_above_hull_meV_per_atom": 38, "magnetic_order": "none"}, "notes_on_the_results": {"notes": ["The plasma frequency is 2.93 eV along a, 2.80 along c and 2.20 along b, with a root mean square of 2.66. On their own k-mesh, these sums have 0.56 states per eV and atom at the Fermi level.", "The resistivity times λ is 22.4 × 10⁻¹⁶ Ω m² along a, 23.4 along c and 37.4 along b, with a harmonic mean of 26.3."]}, "run_times": {"this_property": ["r²SCAN single point with band energies, 5 runs (12 atoms, 128 k-points): from 16 s (bands at 60 k-points) to 59 s (bands at 320 k-points) on 16 vCPUs (AMD EPYC), summing to 3.5 min.", "BoltzTraP2, band interpolation and Boltzmann transport, 3 runs (12 atoms, 9 bands): from 3 s (60 irreducible k-points) to 4 s (307 irreducible k-points) on 4 vCPUs (AMD EPYC), summing to 10 s.", "Together these used 56 vCPU-minutes."]}}